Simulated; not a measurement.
{"formula": "Sc4CoPdCu2", "space_group": "R-3m", "property": "plasma frequency and Fermi velocity", "method": {"name": "r²SCAN", "program": "The DFT code and BoltzTraP2 26.3.1", "known_error": "In our tests on 28 metals, its plasma frequencies missed the measured ones by 13% in the median and were mostly too high, most of all in the magnets Fe and FeSn, at 1.7 and 2.6 times the measured."}, "notes": ["BoltzTraP2 interpolated the bands from 728 irreducible k-points. The sums over the Fermi surface are at 300 K, without spin–orbit coupling. The plasma frequency is Drude's, unscreened. All electrons are taken to have one mean free path λ, which isn't calculated. Correlations that make electrons heavier are left out.", "These are the figures of the magnetic order that is given, and can change much with that order.", "The remaining notes are on the crystal's structure and ground state.", "r²SCAN puts the magnetic metals Cr, Fe and Co too low in energy beside many of their compounds, so one that has been made can seem unstable, most of all where that element is among its competing phases.", "r²SCAN can give a metal moments that are too large, or that the real one lacks, and can choose the wrong order."], "values": {"plasma_frequency_eV": 3.31, "rms_fermi_velocity_1e5_m_per_s": 3.38, "resistivity_times_mean_free_path_1e-16_ohm_m2": 15.9, "lowest_plasma_frequency_eV": 2.7, "highest_plasma_frequency_eV": 3.58, "resistivity_times_mean_free_path_along_best_axis_1e-16_ohm_m2": 13.7, "resistivity_times_mean_free_path_along_worst_axis_1e-16_ohm_m2": 23.1}, "structure": {"cell": {"a": 4.57, "c": 22.407}, "sites": [["Sc", "6c", 0, 0, 0.122], ["Sc", "6c", 0, 0, 0.3724], ["Co", "3a", 0, 0, 0], ["Pd", "3b", 0, 0, 0.5], ["Cu", "6c", 0, 0, 0.2521]], "relaxed_in": "r²SCAN", "starting_structure": "a calculated one from the Alexandria database"}, "ground_state": {"method": "r²SCAN", "program": "dft", "energy_above_hull_meV_per_atom": 27, "magnetic_order": "antiferromagnetic"}, "notes_on_the_results": {"notes": ["The plasma frequency is 3.58 eV in the ab plane and 2.70 along c, with a root mean square of 3.31. On their own k-mesh, these sums have 0.62 states per eV and atom at the Fermi level.", "The resistivity times λ is 13.7 × 10⁻¹⁶ Ω m² in the ab plane and 23.1 along c, with a harmonic mean of 15.9."]}, "run_times": {"this_property": ["r²SCAN single point with band energies, 8 runs (16 atoms, 432 k-points, spin-polarised): from 38 s (bands at 42 k-points) to 2.0 min (bands at 320 k-points) on 16 vCPUs (AMD EPYC), summing to 10 min.", "BoltzTraP2, band interpolation and Boltzmann transport, 4 runs (16 atoms, 16 bands): from 7 s (42 irreducible k-points) to 13 s (728 irreducible k-points) on 4 vCPUs (Intel Xeon), summing to 39 s.", "Together these used 2.7 vCPU-hours."]}}